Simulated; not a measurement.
{"material": "amorphous Nb₅₈Zr₁₈Te₂₄ oxide", "nominal_atomic_percent": {"Nb": 17.63, "O": 69.6, "Te": 7.29, "Zr": 5.47}, "how_its_cells_were_made": "The learned potential PET-MAD-S 1.6 cooled 6 melts of about 102 atoms (starting temperature 3300 to 3600 K) at 73 to 80 K/ps, with its pressure corrected to DFT's, to 45% of their starting temperature, and then to 300 K in a few ps. VASP, in r²SCAN+rVV10 without spin, then relaxed each glass's atoms and volume at 0 K. Springs kept the hot anions from pairing. So fast a quench leaves more disorder than a real glass has, and the composition may really crystallise or unmix.", "cell": "Number 2 of 6. One cell's values scatter about the glass's.", "atoms_in_the_cell": {"Nb": 18, "O": 71, "Te": 8, "Zr": 5}, "structure": {"method": "A learned potential's quench, last relaxed in r²SCAN+rVV10 by our DFT code.", "cubic_cell_side_angstrom": 11.153, "positions_angstrom": {"Nb": [[5.73, 1.3, 6.45], [4.09, 10.19, 8.93], [9.34, 7.48, 1.56], [10.38, 4.48, 1.14], [4.19, 3.45, 3.76], [2.7, 5.7, 6.35], [9.2, 2.41, 5.33], [8.73, 1.18, 0.52], [7.27, 10.1, 9.11], [8.39, 7.48, 6.51], [7.29, 4.76, 3.06], [4.78, 11.04, 3.66], [6.46, 4.07, 10.66], [8.61, 1.78, 8.33], [3.17, 8.89, 0.51], [11.12, 10.64, 1.31], [9.15, 4.64, 8.9], [1.28, 1.24, 3.85]], "O": [[3.98, 6.95, 5.17], [4.59, 10.41, 1.63], [10.43, 1.5, 4.3], [6.83, 4.94, 8.82], [1.0, 9.66, 6.29], [10.89, 5.33, 8.97], [1.37, 1.31, 6.04], [10.57, 0.6, 11.08], [1.82, 2.46, 9.07], [5.39, 10.63, 5.54], [9.28, 2.83, 1.17], [8.26, 3.35, 7.27], [5.55, 11.13, 9.9], [8.74, 3.89, 4.2], [4.63, 1.61, 4.88], [6.82, 1.1, 0.77], [4.91, 7.81, 1.14], [1.89, 4.18, 7.0], [0.19, 9.95, 3.33], [2.45, 5.11, 9.98], [5.07, 3.03, 10.38], [10.0, 8.61, 6.13], [6.38, 6.36, 3.31], [6.71, 10.84, 3.26], [5.47, 5.62, 11.08], [6.13, 3.66, 4.02], [2.2, 10.83, 8.35], [3.18, 10.55, 10.58], [9.08, 5.6, 2.46], [8.95, 6.4, 5.13], [7.38, 8.96, 5.33], [3.97, 5.01, 2.75], [6.49, 7.11, 6.71], [8.46, 8.6, 2.9], [10.2, 8.95, 0.81], [1.64, 9.97, 1.12], [10.93, 7.25, 3.18], [4.75, 8.99, 3.91], [0.04, 8.26, 8.74], [8.58, 0.33, 9.77], [0.73, 1.15, 2.11], [7.19, 0.59, 7.7], [4.29, 8.49, 10.0], [1.99, 7.73, 10.94], [0.1, 4.31, 2.75], [7.11, 9.3, 10.75], [0.54, 3.67, 0.09], [6.89, 4.0, 1.43], [4.38, 5.53, 7.61], [10.63, 3.8, 5.93], [7.72, 7.13, 0.73], [10.23, 2.92, 8.85], [4.74, 1.62, 2.5], [10.67, 6.3, 0.58], [4.46, 0.57, 7.65], [8.83, 6.24, 7.82], [9.94, 1.34, 6.96], [1.23, 5.98, 5.08], [2.58, 7.96, 2.47], [2.73, 11.11, 3.81], [8.76, 4.93, 10.67], [5.87, 9.36, 8.07], [5.52, 2.97, 7.24], [2.31, 2.73, 3.68], [2.12, 6.83, 7.69], [7.87, 2.76, 9.84], [9.15, 0.08, 1.95], [3.88, 4.25, 5.34], [7.54, 1.53, 5.37], [3.63, 9.12, 7.16], [8.52, 9.03, 8.12]], "Te": [[2.53, 10.78, 6.5], [8.25, 10.09, 4.02], [6.01, 4.86, 7.05], [2.33, 3.38, 10.59], [4.91, 0.87, 0.58], [6.09, 7.45, 10.74], [1.16, 8.38, 3.81], [10.65, 9.61, 7.61]], "Zr": [[1.15, 6.66, 9.41], [4.45, 7.03, 3.14], [10.56, 5.32, 4.38], [5.24, 8.59, 5.98], [0.63, 2.72, 7.39]]}}, "density": {"method": "The volume that VASP's r²SCAN+rVV10 gave after the learned potential's quench.", "known_error": "It was 4% from the measured density (root mean square) in 45 oxide glasses and dense films.", "g_per_cm3": 5.13}, "thermal_conductivity": {"method": "Calculated by the harmonic theory of Allen and Feldman, in r²SCAN+rVV10 without spin, by our plane-wave PAW DFT code. That relaxed the cell's atoms again at its volume, to 0.003 eV/Å, and found its force constants by perturbation theory, at 500 eV and Γ. They were interpolated to 4×4×4 wavevectors, with the long-ranged forces of the Born charges. A mode's diffusivity sums its couplings to the others by the heat flux, and we gave that sum's delta function a Gaussian's standard deviation of 1 meV, which is four spacings of the lower half of the modes. The modes have Bose–Einstein statistics, and the structure is frozen at every temperature. Anharmonicity, the long free paths of sound waves, any electrons' heat and a film's interfaces are left out.", "known_error": "It usually reads low, and it failed its check on films. For about 55 bulk oxide glasses at room temperature, it gave a median 0.8 of the measured value, and 0.65 to 1.1 for eight in ten. About a quarter of those were measured as diffusivities, which we multiplied by our own heat capacities. For 19 oxide and nitride films the median was 0.8 too, but that range was 0.5 to 1.6, and it predicted the changes between one laboratory's films no better than assuming none. In–Zn and In–Ga–Zn oxides read 0.45 to 0.75, and no oxide of Hf or Zr could be checked. Other temperatures are nearly unchecked, and the cold values can be much lower still, as Si₃N₄'s was at 100 K.", "at_300_k_w_per_m_k": 0.816, "along_x_y_and_z_at_300_k_w_per_m_k": [0.842, 0.822, 0.783], "by_temperature_w_per_m_k": {"100 K": 0.401, "150 K": 0.562, "200 K": 0.677, "250 K": 0.758, "300 K": 0.816, "400 K": 0.89, "500 K": 0.932, "600 K": 0.958}}, "dielectric_response": {"method": "Perturbation theory in r²SCAN+rVV10 by our DFT code, on a shifted 2×2×2 mesh, with the ions' part from the harmonic modes at Γ. One soft mode can dominate that part in a cell.", "known_error": "These weren't themselves checked against measurements. In 356 oxide cells both constants were a median 2% above those of a method in VASP, whose static constant erred by about 25% against measured oxides. That one was 1.6 to 1.8 times too high for five of nine films with much La or Zr, and only 0.4 to 0.6 of the four highest measured constants, those of Nb₂O₅, SrTa₂O₆, LaLuO₃ and a bismuth borate.", "electronic_dielectric_constant": 5.02, "static_dielectric_constant": 32.3, "mean_born_charges_e": {"Nb": 6.48, "O": -2.59, "Te": 4.78, "Zr": 5.76}}, "run_times": ["r²SCAN+rVV10 relaxation, perturbation theory with a field and Allen–Feldman sums in our DFT code (102 atoms): 583 s on 16 vCPUs (AMD EPYC)."]}